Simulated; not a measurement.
{"formula": "Hg2ZnS3", "space_group": "Cmc2_1", "property": "Seebeck coefficient against doping and temperature", "of": {"carriers": "holes"}, "method": {"name": "Boltzmann equation at a constant relaxation time, on r²SCAN's bands with spin–orbit coupling", "program": "The DFT code and BoltzTraP2 26.3.1", "known_error": "In our tests on 18 doped crystals with gaps under 1 eV in r²SCAN, it missed 76 measured coefficients by 24 μV/K in the median, and nine in ten by under 100."}, "notes": ["BoltzTraP2 interpolated the bands from 118 k-points that symmetry leaves distinct, and misses further points near the edges by about 2 meV.", "Each mass is that of one parabolic band with as many holes and the same conductivity or Seebeck coefficient. Those are of the holes alone, and count the undoped crystal's own among them.", "The values without an axis are for grains of all orientations side by side.", "While one sign of carrier conducts, the coefficient depends on how the relaxation time changes with energy, and not on its length. The second set of values has scattering in proportion to the density of states, which in doped crystals missed measurements by more, nearly always falling short, and sometimes had the wrong sign.", "Doping only moves the Fermi level in the static crystal's bands, which is crude at 10²¹ per cm³. Phonon drag and polarons are left out, and whether the crystal can be so doped or so heated isn't calculated."], "caution": "Some of these results are doubtful; see the notes after them.", "structure": {"cell": {"a": 12.163, "b": 7.035, "c": 6.626}, "sites": [["Hg", "8b", 0.1621, 0.1712, 0], ["Zn", "4a", 0, 0.3397, 0.4985], ["S", "4a", 0, 0.3579, 0.8524], ["S", "8b", 0.1558, 0.1774, 0.3876]], "relaxed_in": "r²SCAN", "starting_structure": "a calculated one from the Alexandria database"}, "values": {"net_doping_per_cm3": [1e+18, 1e+19, 1e+20, 1e+21], "seebeck_coefficient_microvolt_per_K": {"300 K": [521, 328, 161, 57], "600 K": [622, 443, 254, 104], "900 K": [-44, 475, 312, 140]}, "seebeck_coefficient_with_scattering_by_density_of_states_microvolt_per_K": {"300 K": [410, 225, 97, 32], "600 K": [22, 343, 176, 61], "900 K": [-377, -187, 218, 87]}, "seebeck_coefficient_by_axis_microvolt_per_K": {"a": {"300 K": [494, 304, 150, 54], "600 K": [610, 428, 243, 100], "900 K": [-24, 467, 302, 134]}, "b": {"300 K": [542, 347, 165, 55], "600 K": [626, 446, 254, 103], "900 K": [-28, 477, 311, 139]}, "c": {"300 K": [544, 349, 174, 62], "600 K": [635, 460, 270, 111], "900 K": [-83, 484, 325, 148]}}, "conductivity_over_relaxation_time_1e18_per_ohm_m_s": {"300 K": [0.029, 0.28, 2.7, 25], "600 K": [0.027, 0.26, 2.6, 24], "900 K": [0.087, 0.26, 2.5, 24]}, "conductivity_over_relaxation_time_by_axis_1e18_per_ohm_m_s": {"a": {"300 K": [0.04, 0.38, 3.2, 26], "600 K": [0.031, 0.31, 2.9, 25], "900 K": [0.09, 0.28, 2.7, 24]}, "b": {"300 K": [0.028, 0.28, 2.9, 26], "600 K": [0.028, 0.28, 2.8, 25], "900 K": [0.088, 0.27, 2.6, 25]}, "c": {"300 K": [0.019, 0.2, 2.0, 22], "600 K": [0.021, 0.21, 2.1, 22], "900 K": [0.082, 0.22, 2.2, 22]}}, "undoped_seebeck_coefficient_microvolt_per_K": {"600 K": -422, "900 K": -274}, "undoped_seebeck_coefficient_with_scattering_by_density_of_states_microvolt_per_K": {"600 K": -494, "900 K": -317}, "undoped_seebeck_coefficient_by_axis_microvolt_per_K": {"a": {"600 K": -403, "900 K": -265}, "b": {"600 K": -415, "900 K": -267}, "c": {"600 K": -450, "900 K": -291}}, "undoped_conductivity_over_relaxation_time_1e18_per_ohm_m_s": {"600 K": 0.01, "900 K": 0.14}, "undoped_conductivity_over_relaxation_time_by_axis_1e18_per_ohm_m_s": {"a": {"600 K": 0.01, "900 K": 0.14}, "b": {"600 K": 0.01, "900 K": 0.14}, "c": {"600 K": 0.0098, "900 K": 0.13}}, "undoped_carriers_of_each_sign_per_cm3": {"600 K": 3.5e+16, "900 K": 5.5e+17}, "fermi_level_below_the_valence_band_top_eV": {"300 K": [-0.08, -0.02, 0.06, 0.23], "600 K": [-0.24, -0.12, 0.02, 0.22], "900 K": [-0.4, -0.24, -0.05, 0.2]}, "conductivity_mass_in_electron_masses": {"300 K": [0.97, 0.99, 1.0, 1.1], "600 K": [1.1, 1.1, 1.1, 1.2], "900 K": [1.1, 1.1, 1.1, 1.2]}, "seebeck_mass_in_electron_masses": {"300 K": [1.2, 1.3, 1.5, 1.9], "600 K": [1.6, 1.6, 1.6, 1.9], "900 K": [1.7, 1.7, 1.7, 1.8]}, "highest_power_factor_over_relaxation_time_1e10_W_per_m_K2_s": {"300 K": 8.1, "600 K": 27, "900 K": 46}, "doping_at_that_power_factor_per_cm3": {"300 K": 7e+20, "600 K": 9e+20, "900 K": 1e+21}, "seebeck_coefficient_at_that_power_factor_microvolt_per_K": {"300 K": 67, "600 K": 110, "900 K": 140}, "with_a_coefficient_of_at_least_100_microvolt_per_K": {"highest_power_factor_over_relaxation_time_1e10_W_per_m_K2_s": {"300 K": 7.7}, "doping_at_that_power_factor_per_cm3": {"300 K": 3e+20}, "seebeck_coefficient_at_that_power_factor_microvolt_per_K": {"300 K": 100}}, "gap_of_these_bands_eV": 0.62}, "ground_state": {"method": "r²SCAN", "program": "dft", "energy_above_hull_meV_per_atom": 27, "magnetic_order": "none"}, "notes_on_the_results": {"notes": ["The undoped crystal's own electrons and holes change the coefficient by 10 μV/K or more up to 10¹⁸ per cm³ at 600 K and up to 10¹⁹ at 900 K, and the second set's often at heavier doping and lower temperature too. Those values, of which some even have their sign reversed, hang on the gap, and on giving electrons and holes the same relaxation time. r²SCAN usually makes a gap too narrow. HSE06 gives these bands a gap of 1.25 eV.", "The bands have a gap of 0.62 eV, against a gap of 0.64 eV without spin–orbit coupling.", "Within 0.3 eV of their top, the valence bands have maxima at Γ (one valley), at Γ (one valley, 0.04 eV lower) and at Γ (one valley, 0.14 eV lower).", "The undoped values hang on the gap, and the coefficient above all on the assumption that electrons and holes have the same relaxation time. At 600 K they hold only for a perfect crystal, since a real one's defects can outnumber so few carriers. At 300 K the gap is too wide for the sums to give them.", "The highest power factor is sought among the dopings of 10¹⁷ to 10²¹ per cm³ that give the coefficient the carriers' own sign, and leave the Fermi level within 0.5 eV of the gap. At 900 K it is still rising at one of those limits. At 300 K its coefficient is under 100 μV/K in size, so the carriers' own conduction of heat would leave a poor thermoelectric.", "The remaining notes are on the crystal's structure and ground state.", "Without spin–orbit coupling, a narrow gap in r²SCAN of a compound of Sb, Te, Hg or Tl can be too wide as well as too narrow."]}, "run_times": {"this_property": ["r²SCAN+SOC single point with band energies, 4 runs (12 atoms, 72 k-points): from 25 s (bands at 26 k-points) to 41 s (bands at 55 k-points) on 16 vCPUs (AMD EPYC), summing to 2.0 min.", "BoltzTraP2, band interpolation and Boltzmann transport (12 atoms, 14 bands, 118 irreducible k-points): 10 s on 4 vCPUs (AMD EPYC).", "BoltzTraP2, band interpolation and search for valleys (12 atoms, 14 bands, 118 irreducible k-points): 7 s on 4 vCPUs (AMD EPYC).", "Together these used 34 vCPU-minutes."]}}